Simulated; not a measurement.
{"formula": "Bi2MgPtO6", "space_group": "P2_1/c", "property": "lattice thermal conductivity", "of": {"temperature_K": 300}, "method": {"name": "the phonons' Boltzmann equation with three-phonon, four-phonon and isotope scattering, and wave-like tunnelling between branches, on forces from r²SCAN", "program": "The DFT code, phono3py 4.13 and FourPhonon 1.3, with our own scripts for the force constants", "known_error": "In our test of r²SCAN near 300 K on 44 crystals that are bonded in three dimensions, it lay typically 13% above single crystals' measured values and 50% above polycrystals', and one in ten was off by a factor of 2."}, "notes": ["The crystal is taken as perfectly ordered, and any mixing of its elements on one kind of site, as in a solid solution, would usually lower the conductivity, and greatly if their masses differ widely.", "The conductivity is a mean over directions, for the perfect lattice as it is at 0 K, whether or not that survives to this temperature.", "The force constants were fitted to the forces in 70 randomly displaced supercells, with Born charges found by perturbation theory with r²SCAN.", "The strongest bonds set the cubic forces' share, which says little of a loosely held atom.", "The carriers' medians are weighted by the heat that each mode carries, and that of the free path needn't be the product of the other two. These medians follow whichever modes still carry the heat, so more scattering can raise them.", "Branches are counted from the lowest at each wavevector.", "The phonons' mesh has 315 wavevectors, and a listed mode's share of the heat is that of all its equivalent wavevectors together. The modes nearest Γ also stand for the longer waves that the mesh misses, so their shares, and those of the lowest frequencies, depend on the mesh.", "Tunnelling between branches is in the conductivity, and is left out of the shares of the heat and of the medians.", "Wavevectors q are in the reciprocal axes of the conventional cell.", "The vibrations are calculated without spin–orbit coupling, which can shift them with such heavy atoms.", "The remaining notes are on the crystal's structure and ground state.", "In our tests on compounds of Rh, Ir, Pd, Pt or Au with oxygen or a halogen, the gap in r²SCAN was typically 30 to 50% narrower than HSE06's, which may itself be too wide.", "With spin–orbit coupling a gap in r²SCAN is usually too narrow, so it needn't be nearer the real one than the gap without."], "values": {"conductivity_W_per_m_K": 4.2, "conductivity_by_axis_W_per_m_K": {"a": 5.1, "b": 3.4, "c": 4.5}, "principal_conductivities_W_per_m_K": [3.4, 4.1, 5.2], "isotopically_pure_conductivity_W_per_m_K": 4.2, "conductivity_in_100_nm_grains_W_per_m_K": 2.8, "conductivity_by_axis_within_one_100_nm_grain_W_per_m_K": {"a": 3.5, "b": 2.4, "c": 2.9}, "frequency_below_which_heat_is_carried_in_100_nm_grains_cm-1": {"50%": 52, "90%": 214}, "percent_of_heat_by_the_lowest_three_branches_in_100_nm_grains": 67, "lattice_thermal_diffusivity_mm2_per_s": 1.6, "isochoric_heat_capacity_MJ_per_m3_K": 2.65, "heat_carriers": {"median_free_path_nm": 45, "median_speed_km_per_s": 2.3, "median_lifetime_ps": 19, "percent_of_heat_capacity_that_carries_half_the_heat": 0.64}, "frequency_below_which_heat_is_carried_cm-1": {"50%": 41, "90%": 119}, "percent_of_heat_by_frequency_cm-1": {"0 to 50": 63, "50 to 100": 24, "100 to 150": 5, "150 to 200": 1, "200 to 250": 1, "250 to 300": 1, "over 300": 4}, "percent_of_heat_by_branch": {"1": 31, "2": 34, "3": 14, "4": 3, "5": 2, "6": 1, "7 to 60": 16}, "modes_that_carry_the_most_heat": [{"branch": 1, "at": "q = (0, 0, 1/5)", "equivalent_wavevectors": 2, "frequency_cm-1": 22, "speed_km_per_s": 2.6, "lifetime_ps": 100, "percent_of_heat": 3.5}, {"branch": 2, "at": "q = (1/9, 0, 0)", "equivalent_wavevectors": 2, "frequency_cm-1": 21, "speed_km_per_s": 2.7, "lifetime_ps": 89, "percent_of_heat": 3.1}, {"branch": 2, "at": "q = (1/9, 1/7, 0)", "equivalent_wavevectors": 4, "frequency_cm-1": 29, "speed_km_per_s": 2.5, "lifetime_ps": 47, "percent_of_heat": 2.5}, {"branch": 2, "at": "q = (0, 0, 1/5)", "equivalent_wavevectors": 2, "frequency_cm-1": 23, "speed_km_per_s": 2.7, "lifetime_ps": 72, "percent_of_heat": 2.5}, {"branch": 1, "at": "q = (1/9, 1/7, 0)", "equivalent_wavevectors": 4, "frequency_cm-1": 26, "speed_km_per_s": 2.2, "lifetime_ps": 59, "percent_of_heat": 2.4}, {"branch": 2, "at": "q = (1/9, 1/7, −1/5)", "equivalent_wavevectors": 4, "frequency_cm-1": 29, "speed_km_per_s": 2.5, "lifetime_ps": 46, "percent_of_heat": 2.4}, {"branch": 1, "at": "q = (1/9, 0, −1/5)", "equivalent_wavevectors": 2, "frequency_cm-1": 19, "speed_km_per_s": 2.4, "lifetime_ps": 87, "percent_of_heat": 2.3}, {"branch": 1, "at": "q = (1/9, 1/7, −1/5)", "equivalent_wavevectors": 4, "frequency_cm-1": 25, "speed_km_per_s": 2.3, "lifetime_ps": 51, "percent_of_heat": 2.3}], "heat_capacity_weighted_anharmonic_linewidth_percent_of_frequency": 2.9, "cubic_forces_at_classical_thermal_displacements_percent_of_harmonic": 14, "four_phonon_percent_of_heat_carrying_phonons_scattering": 4, "tunnelling_percent_of_conductivity": 10}, "structure": {"cell": {"a": 5.541, "b": 5.76, "c": 9.509, "beta": 123.99}, "sites": [["Bi", "4e", 0.2332, 0.0658, 0.7281], ["Mg", "2a", 0, 0, 0], ["Pt", "2d", 0.5, 0, 0.5], ["O", "4e", 0.1632, 0.0387, 0.2563], ["O", "4e", 0.2076, 0.6806, 0.0215], ["O", "4e", 0.3447, 0.2259, 0.0615]], "relaxed_in": "r²SCAN", "starting_structure": "a calculated one from the Alexandria database"}, "ground_state": {"method": "r²SCAN", "program": "dft", "energy_above_hull_meV_per_atom": 20, "magnetic_order": "none"}, "notes_on_the_results": {"notes": ["The direction of the lowest principal value lies along b.", "The conductivity would be 4% higher without four-phonon scattering, and unchanged in the relaxation-time approximation.", "Our own correction for the longest sound waves, which phono3py's mesh samples poorly, gives 16% of the conductivity.", "The grains' walls are taken to scatter every phonon. The conductivity in grains includes 0.42 W/(m K) of tunnelling, which was calculated again with the walls' scattering added to the modes' widths. The values by axis within one grain include tunnelling.", "Tunnelling isn't calculated again for the mean values without four-phonon scattering and with one isotope of each element, but is held at 0.42 W/(m K).", "By the fitted force constants, the lowest optical mode at Γ is 67 cm⁻¹, with 95% of its kinetic energy on Bi; and the lowest mode of the waves that double the cell, at q = (0, 0, 1/2), is 51 cm⁻¹, moving the atoms mostly along a, with 70% of its kinetic energy on Bi and 19% on Pt. A mode can be low because its atoms are heavy, so these shares needn't show which atom is held most loosely.", "A separate calculation of its harmonic spectrum, by frozen waves, found no imaginary mode at its own wavevectors."]}, "run_times": {"this_property": ["Drawing of randomly displaced supercells: 3 s on 4 vCPUs (AMD EPYC).", "r²SCAN single point, 74 runs: from 6 s (60 atoms, 2×2×2 k-mesh) to 84 s (80 atoms, 2×2×2 k-mesh) on 16 vCPUs, summing to 29 min.", "r²SCAN DFPT permittivity and Born charges with their ground state (20 atoms, 60 k-points, further k-points of its own for the field's response): 19 s on 16 vCPUs (AMD EPYC).", "phono3py and FourPhonon, phonon Boltzmann transport with three-phonon scattering and randomly sampled four-phonon processes, after a fit of force constants to given forces (20 atoms, 315 three-phonon q-points): 6.4 min on 16 vCPUs (AMD EPYC).", "Together these used 9.4 vCPU-hours."]}}